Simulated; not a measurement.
{"formula": "CsMgF3", "space_group": "Pm-3m", "property": "electric field gradients and quadrupole couplings", "method": {"name": "r²SCAN", "program": "dft", "known_error": "In our tests on 74 crystals, 83 quadrupole couplings of various elements lay typically 10% from the measured ones, and within 25% four times in five, though small ones can be far off."}, "notes": ["The gradients are for atoms at rest. Vzz is the tensor's principal value of largest size.", "The remaining notes are on the crystal's structure and ground state.", "A real form can lie above another if it is made at high pressure or temperature. DFT can also misrank two forms, as r²SCAN puts rutile above anatase, and hcp Co above bcc.", "The gap of a halide in r²SCAN is typically 25 to 35% too narrow, by our tests."], "caution": "The crystal's structure or ground state is in some doubt; see the notes after the results.", "values": {"sites": {"Cs": {"Vzz_1e21_V_per_m2": 0.0}, "Mg": {"Vzz_1e21_V_per_m2": 0.0}, "F": {"Vzz_1e21_V_per_m2": 6.86, "asymmetry": 0.0, "Vzz_axis": "along ⟨100⟩ (towards a neighbouring Mg)"}}}, "structure": {"cell": {"a": 4.193}, "sites": [["Cs", "1a", 0, 0, 0], ["Mg", "1b", 0.5, 0.5, 0.5], ["F", "3c", 0, 0.5, 0.5]], "relaxed_in": "r²SCAN", "starting_structure": "a calculated one from the Materials Project"}, "ground_state": {"method": "r²SCAN", "program": "dft", "energy_above_hull_meV_per_atom": 48, "magnetic_order": "none"}, "notes_on_the_results": {"notes": ["Among the atoms of F, Vzz lies along 3 different directions.", "By Löwdin's projections, F's p orbital along the axis of Vzz holds 1.90 electrons, and the two across it 1.91 each on average. These counts move charge from anions to cations, so they compare only between sites with like neighbours, and to about 0.03 electron. In our tests an imbalance of under 0.2 electron followed the gradient poorly.", "The remaining notes are on the crystal's structure and ground state.", "Another structure of this formula, one from Alexandria in space group R-3m, lies 47 meV per atom below the crystal."]}, "run_times": {"this_property": ["r²SCAN single point with electric field gradients (5 atoms, 500 k-points): 4 s on 4 vCPUs (AMD EPYC).", "r²SCAN single point (5 atoms, 500 k-points): 3 s on 4 vCPUs (AMD EPYC).", "Together these used 28 vCPU-seconds."]}}